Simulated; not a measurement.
{"formula": "Rb2TeO3", "space_group": "P-3", "property": "refractive index and optical absorption", "method": {"name": "r²SCAN by independent particles, moved to HSE06's gap, without excitons, local fields, phonons or spin–orbit coupling", "program": "dft", "known_error": "In our tests on 54 crystals with direct gaps over 1.2 eV, it missed the refractive index measured below the gap by 3% on average, while Abbe numbers were about a quarter too high, and absorption near the edge was often only half the measured."}, "notes": ["If p, d or f levels of Te form a band edge, spin–orbit coupling mixes them, which can brighten a weak or forbidden transition, though not one that parity forbids, and can shrink the spread between polarisations.", "Coordinates of k are in the reciprocal axes of the conventional cell.", "The remaining notes are on the crystal's structure and ground state.", "The gap in r²SCAN is typically 20 to 30% too narrow, by our tests."], "structure": {"cell": {"a": 6.53, "c": 7.447}, "sites": [["Rb", "1a", 0, 0, 0], ["Rb", "1b", 0, 0, 0.5], ["Rb", "2d", "1/3", "2/3", 0.1282], ["Te", "2d", "1/3", "2/3", 0.651], ["O", "6g", 0.1214, 0.3857, 0.7648]], "relaxed_in": "r²SCAN", "starting_structure": "a calculated one from the Alexandria database"}, "values": {"refractive_index_at_long_wavelengths": 1.7, "electronic_permittivity": 2.9, "refractive_index_at_589_nm": 1.74, "refractive_index_at_589_nm_by_polarisation": {"across c": 1.77, "along c": 1.67}, "birefringence_at_long_wavelengths": 0.087, "birefringence_at_589_nm": 0.098, "abbe_number": 30, "onset_of_direct_absorption_at_1_per_μm_eV": 4.96, "onset_above_band_gap_eV": 0.18, "onset_of_direct_absorption_at_10_per_μm_eV": 5.1, "direct_absorption_at_589_nm_per_μm": 0, "efficiency_of_an_ideal_solar_cell_0.5_μm_thick_by_direct_absorption_percent": 0.0}, "ground_state": {"method": "r²SCAN", "program": "dft", "energy_above_hull_meV_per_atom": 0, "magnetic_order": "none"}, "notes_on_the_results": {"notes": ["Every transition is moved up by 0.84 eV, which makes the least direct gap 4.96 eV, as in HSE06. The band gap in HSE06 is 4.78 eV, and without phonons nothing is absorbed between the two.", "The transition across r²SCAN's least direct gap, at a point near k = (0.3, 0.33, 0.3), is weak: its Kane energy 2|p|²/m is 0.57 eV, as a mean over polarisations (0.86 across c and 0.00 along c). That is summed over the 2 transitions within about 0.03 eV of the lowest. The first transition at that point whose mean Kane energy is 1 eV or more lies 2.27 eV higher.", "Some polarisation reaches 1 per μm at 4.96 eV, and at 5.17 eV all of them do, a spread of 0.21 eV. By axis, it is first reached at 4.96 eV across c and 5.17 eV along c.", "Up to 12 eV, the mean ε₂, smoothed by 0.1 eV, has 7 peaks, of which the lowest in energy and the most prominent are 2.6 at 5.5 eV, 2.5 at 7.6 eV, 3.3 at 8.7 eV and 2.8 at 10.5 eV.", "The onsets share the error of HSE06's gap. In our tests on crystals other than halides to which it gave 4 to 6 eV, HSE06 missed 14 measured band gaps by 0.4 eV on average, nearly always too narrow, and 28 edges of absorption by as much, either way."]}, "run_times": {"this_property": ["HSE06 single point with band energies (12 atoms, 18 k-points, bands at 4 k-points): 16 s on 16 vCPUs (Intel Xeon).", "r²SCAN single point with independent-particle optics (12 atoms, 72 k-points, 104 bands, k·p interpolation between the k-points): 49 s on 4 vCPUs (Intel Xeon).", "r²SCAN single point with independent-particle optics (12 atoms, 72 k-points, 1 k-point for the optics, 27 empty bands): 21 s on 4 vCPUs (Intel Xeon).", "Together these used 8.9 vCPU-minutes."]}}